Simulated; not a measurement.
{"series": "Guests put into the same voids of amorphous TaN, in which only the guest changes", "guest": "Au", "host": "amorphous TaN", "what": "One extra Au atom, put in turn into each cell's roomiest void and the roomiest that lies 4.5 Å or more from that, and the lowest way that was found out of the place in which it comes to rest. That can be the site of a host atom, which it has pushed away. These are single hops, often uphill or with neighbours moving too, and not a path across the film.", "method": "Plane-wave PAW DFT in our DFT code, in neutral cells at the host's own lattice, with a Gaussian smearing of 0.1 eV and no vibrational terms. r²SCAN relaxed the atoms to about 0.025 eV/Å, and ran climbing-image elastic bands to 0.06, at the one k-point (¼, ¼, ¼) and without the program's default test that a top has only one unstable direction. Its energies are single points with a search for lower electronic states, on a shifted 2×2×2 mesh, with a smooth cutoff centred on 510 eV, and are extrapolated to no smearing. PBEsol and RPBE have the same structures, scaled to the host's volume in that functional, with no relaxation or search of their own, so a very low barrier can come out negative. They start from r²SCAN's state, or for a foreign guest from V to Ni afresh, with a moment on it.", "search": "The learned potential PET-MAD-S 1.6 let the guest fall, up to six times, to any lower state that it found within 2 Å or behind a barrier under 0.3 eV. It then pulled it in up to 16 directions until it rested in a well 2 Å or more away, and relaxed up to six of those paths. r²SCAN ran up to four of the lowest. From r²SCAN's start, another learned potential then made bands to up to 32 points around the guest, and r²SCAN ran up to three of the lowest. Where r²SCAN met a lower start, both searches proposed again from there, for up to six rounds in all. r²SCAN's lowest band from the last start that moves the guest 1.8 Å or more is given, with any that ends in a well preferred.", "definitions": "The solution energy is the cell's with the guest, less the host's and that of an atom of the guest's element. Where the host relaxed to a lower state once the guest was taken out, that state is the reference (host_settled_by_eV). The barrier is the path's top over its start, and the top over the element is the sum of those two. Any settling of the glass along the path counts in its top and end. Where the guest's resting place includes the chief moves of a still lower state, which the same cell reached once a guest was taken out in another run, that one is the reference (host_settled_in_another_run_by_eV). An element's reference is its crystal, relaxed in each functional: face-centred cubic Au. A rate is (kT/h) exp(−barrier/kT), with that prefactor assumed, for a guest that is already at the start. It ignores the hop back, and so is no rate of diffusion. Neighbours lie within 0.45 Å of the sum of the two covalent radii. Charges and volumes are Bader's, and are null where the program warned of unstable basins at or beside the guest, and for Be, whose charges proved erratic. Moments are Hirshfeld's, and in a host that is otherwise no magnet a small one on the cell alone may be an artefact. atoms_near lists those within 3.6 Å of the guest, by their x, y and z from it in Å. band is at the one k-point, and gives each image's distance of the guest from its start in Å, and its energy in eV. Of the other bands, an unfinished one was usually stopped as too high, so its top is no saddle, and one to no well ends under 0.05 eV below its top. band's_warnings are the program's own codes. estimated_change_at_a_relaxed_volume_eV comes from the pressures and the bulk modulus, and isn't included in any value.", "lab_check": "This missed its check. It rests on three loose measurements of Cu's activation energy, with a mark of 25% on average. The last probably includes the energy of solution, and our mean top over the element is 58% under it. We found no value that we could use for amorphous Ta–N, Ta–Si–N, Ti–Si–N, W–N or a carbide. In 32 scored cases in metallic glasses the same barrier was on average 53% off, and too low in all. So these single hops' barriers and rates shouldn't be taken for those of long-range diffusion. No solution energy was checked.", "known_errors": "Sites differ, so in nitrides and carbides a case's mean solution energy has a standard error of about 0.24 eV (34% of its typical size), and its mean barrier one of 0.23 eV (18%). In other hosts those are 0.16 eV (26%) and 0.18 eV (16%). A missed path leaves a barrier too high, and a missed site leaves a solution energy too high and usually its barrier too low. A settling of the glass that no run exposed counts as binding, and leaves a solution energy too low. The later rounds of the search lowered the first round's top by over 0.1 eV in 161 of 791 voids. In 5% of hops the motion across the top is chiefly the host's, so the barrier of the guest's own step may differ. In 15 cases, a search twice as hard from another seed moved 90 solution energies by a mean of 0.24 eV (31% of their mean size): 22 down and 14 up by over 0.1 eV, and at worst by 2.0. It moved 88 barriers by a mean of 0.29 eV (22% of their mean size): 22 down and 24 up by over 0.1 eV, and at worst by 2.5. It moved those 15 cases' mean barriers by a mean of 0.16 eV (12% of their mean size). Going from the one k-point to the mesh moved 1309 barriers of voids and vacancies by a mean of 0.05 eV (5% of their mean size), and a 3×3×3 mesh then moved 16 voids' barriers by a mean of 0.02 eV (1% of their mean size). VASP's r²SCAN, on the same structures, differed from 23 barriers by a mean of 0.005 eV (0.5% of their mean size). The test of a top's order left 13 voids' barriers unchanged, 12 of them in metallic glasses. Three more, in trial cells of nitrides, gave no comparison, as the repeat found a lower start. No larger cell was tried.", "the_host": {"cells": "3 periodic cells with no surface, chosen from four or five for a low energy and no strong Bragg peak, though so small a cell can be partly ordered or demixed. Learned potentials quenched them from the melt (NEP89, under 1 GPa, at about 600 K/ps; PET-MAD-S 1.6 at about 300 K/ps), with springs to keep hot anions from pairing. The learned PET-MAD-S 1.6 annealed each briefly and kept whichever of 430 or more local disturbances, swaps of unlike atoms among them, lowered it, and r²SCAN relaxed it to about zero stress. Such a glass can still settle further, and a deposited film can be more porous, less pure or crystalline.", "atoms_in_a_cell": {"N": 56, "Ta": 56}, "in_r²SCAN_without_spin": {"density_g_cm3": 13.41, "one_cell's_rough_bulk_modulus_GPa": 250, "states_at_the_Fermi_level_per_eV_and_atom": 0.26, "mean_Bader_charges_e": {"N": -1.7, "Ta": 1.7}}}, "over_the_voids": {"solution_energy_eV": {"count": 6, "mean": {"PBEsol": 0.65, "RPBE": 1.01}, "r²SCAN's_range": [0.02], "r²SCAN's_standard_error": 0.38, "methods'_agreement_beyond_0.05_eV": {"on_each_member's_sign": {"agree": 5}, "on_each_pair's_order": {"agree": 13}}}, "barrier_eV": {"count": 6, "mean": {"r²SCAN": 3.05, "PBEsol": 3.14, "RPBE": 2.84}, "r²SCAN's_range": [4.97], "r²SCAN's_standard_error": 0.6, "methods'_agreement_beyond_0.05_eV": {"on_each_member's_sign": {"agree": 6, "disagree": 0}, "on_each_pair's_order": {"agree": 14}}}, "top_over_the_element_eV": {"count": 6, "mean": {"r²SCAN": 4.05, "PBEsol": 3.79, "RPBE": 3.86}, "r²SCAN's_range": [4.99], "r²SCAN's_standard_error": 0.26, "methods'_agreement_beyond_0.05_eV": {"on_each_member's_sign": {"agree": 6, "disagree": 0}, "on_each_pair's_order": {"agree": 14}}}}, "voids": [{"cell": 1, "solution_energy_eV": {"r²SCAN": 0.56, "PBEsol": 0.09, "RPBE": 0.49}, "barrier_eV": {"r²SCAN": 3.14, "PBEsol": 3.27, "RPBE": 2.9}, "top_over_the_element_eV": {"PBEsol": 3.35, "RPBE": 3.39}, "end_over_start_eV": {"r²SCAN": 2.68, "PBEsol": 2.9, "RPBE": 2.42}, "log10_of_the_hop's_rate_per_s": {"100 °C": {"r²SCAN": -29.5, "PBEsol": -31.2, "RPBE": -26.2, "spread": 5.0}, "400 °C": {"r²SCAN": -10.3, "PBEsol": -11.3, "RPBE": -8.5, "spread": 2.8}}, "in_r²SCAN": {"start's_distance_from_the_void_Å": 0.4, "at_the_start": {"neighbours": {"Ta": {"count": 9, "shortest_Å": 2.64, "mean_Å": 3.0}}, "charge_e": -0.94, "volume_Å³": 21.8, "moment_μB": 0.0, "atoms_near": "Ta 1.01 2.17 -1.10; N -2.65 -0.20 0.60; N 1.71 -2.20 0.22; Ta -2.29 1.38 -0.90; Ta 0.38 -2.48 -1.47; N -1.06 -2.73 0.09; Ta -0.78 -0.08 -2.86; Ta 0.80 1.51 2.44; Ta -1.72 -1.67 1.86; N -0.84 0.05 2.92; N 1.95 2.24 0.71; Ta 2.85 -0.74 -0.96; N 1.32 -1.06 -2.72; Ta -2.57 -1.68 -0.99; N 2.10 -0.12 2.47; Ta -2.27 1.30 2.06; N -0.95 3.15 -1.02; N -0.78 2.82 1.99"}, "host_atoms_displaced_over_1_Å_at_the_start": {"N": 1}, "rise_in_the_cell's_pressure_on_insertion_GPa": 1.25, "estimated_change_at_a_relaxed_volume_eV": {"solution_energy": -0.03, "barrier": -0.16}, "at_the_top": {"neighbours": {"N": {"count": 1, "shortest_Å": 2.46, "mean_Å": 2.46}, "Ta": {"count": 6, "shortest_Å": 2.48, "mean_Å": 2.81}}, "charge_e": -0.71, "volume_Å³": 22.4, "moment_μB": 0.0}, "moving_most_across_the_top": "the guest", "at_the_end": {"neighbours": {"N": {"count": 1, "shortest_Å": 2.32, "mean_Å": 2.32}, "Ta": {"count": 7, "shortest_Å": 2.59, "mean_Å": 2.89}}, "charge_e": -0.74, "volume_Å³": 21.3, "moment_μB": 0.0}, "jump_Å": 3.31, "neighbours_left_behind": 7, "other_atoms_that_moved_over_1_Å": ["N 1.5"], "band": [[0.0, 0.0], [0.1, 0.18], [0.1, 0.39], [0.2, 0.74], [0.3, 1.16], [0.9, 1.66], [1.4, 2.5], [2.1, 3.25], [2.6, 3.12], [3.0, 2.91], [3.3, 2.75]], "other_bands'_tops_eV": ["3.25", "7.34 (unfinished)"], "moved_with_spin": false, "rise_in_the_cell's_pressure_from_start_to_top_GPa": 2.07}}, {"cell": 1, "solution_energy_eV": {"r²SCAN": 0.02, "PBEsol": -0.34}, "barrier_eV": {"r²SCAN": 4.97, "PBEsol": 5.35, "RPBE": 4.72}, "top_over_the_element_eV": {"r²SCAN": 4.99, "PBEsol": 5.02, "RPBE": 4.82}, "end_over_start_eV": {"r²SCAN": 3.45, "PBEsol": 3.22, "RPBE": 3.09}, "log10_of_the_hop's_rate_per_s": {"100 °C": {"r²SCAN": -54.3, "PBEsol": -59.4, "RPBE": -50.9, "spread": 8.5}, "400 °C": {"r²SCAN": -24.1, "PBEsol": -26.9, "RPBE": -22.2, "spread": 4.7}}, "host_settled_in_another_run_by_eV": {"r²SCAN": 0.23}, "in_r²SCAN": {"start's_distance_from_the_void_Å": 0.5, "at_the_start": {"neighbours": {"Ta": {"count": 9, "shortest_Å": 2.77, "mean_Å": 3.05}}, "charge_e": -1.29, "volume_Å³": 25.4, "moment_μB": 0.0}, "host_atoms_displaced_over_1_Å_at_the_start": {"N": 6}, "rise_in_the_cell's_pressure_on_insertion_GPa": 0.8, "estimated_change_at_a_relaxed_volume_eV": {"solution_energy": -0.02, "barrier": -0.34}, "at_the_top": {"neighbours": {"N": {"count": 2, "shortest_Å": 2.26, "mean_Å": 2.27}, "Ta": {"count": 7, "shortest_Å": 2.52, "mean_Å": 2.79}}, "charge_e": -0.95, "volume_Å³": 20.4, "moment_μB": 0.0}, "moving_most_across_the_top": "N, 3.3 Å from the guest", "at_the_end": {"neighbours": {"Ta": {"count": 10, "shortest_Å": 2.56, "mean_Å": 2.93}}, "charge_e": -1.16, "volume_Å³": 20.1, "moment_μB": 0.0}, "jump_Å": 4.95, "neighbours_left_behind": 7, "other_atoms_that_moved_over_1_Å": ["N 2.2", "N 1.4", "N 1.3", "N 1.3", "Ta 1.0"], "band": [[0.0, 0.0], [0.2, 0.17], [0.3, 0.53], [1.0, 2.58], [3.0, 4.75], [3.6, 5.0], [4.4, 4.26], [4.9, 3.68], [5.0, 1.82], [5.1, 2.26], [5.0, 3.55]], "band's_warnings": ["neb_end_point"], "other_bands'_tops_eV": ["5.11"], "moved_with_spin": false, "rise_in_the_cell's_pressure_from_start_to_top_GPa": 3.55}}, {"cell": 2, "solution_energy_eV": {"r²SCAN": 0.55, "PBEsol": 0.35, "RPBE": 0.62}, "end_over_start_eV": {"PBEsol": 1.69, "RPBE": 1.76}, "log10_of_the_hop's_rate_per_s": {"100 °C": {"r²SCAN": -31.4, "PBEsol": -32.4, "RPBE": -29.2, "spread": 3.2}, "400 °C": {"r²SCAN": -11.4, "PBEsol": -12.0, "RPBE": -10.2, "spread": 1.8}}, "host_settled_in_another_run_by_eV": {"r²SCAN": 0.36}, "in_r²SCAN": {"start's_distance_from_the_void_Å": 3.5, "at_the_start": {"neighbours": {"N": {"count": 1, "shortest_Å": 2.51, "mean_Å": 2.51}, "Ta": {"count": 7, "shortest_Å": 2.54, "mean_Å": 2.72}}, "charge_e": -1.29, "volume_Å³": 22.3, "moment_μB": 0.0}, "host_atoms_displaced_over_1_Å_at_the_start": {"N": 2}, "rise_in_the_cell's_pressure_on_insertion_GPa": 3.07, "estimated_change_at_a_relaxed_volume_eV": {"solution_energy": -0.15, "barrier": -0.17}, "at_the_top": {"neighbours": {"N": {"count": 2, "shortest_Å": 2.35, "mean_Å": 2.38}, "Ta": {"count": 5, "shortest_Å": 2.46, "mean_Å": 2.66}}, "charge_e": -0.75, "volume_Å³": 22.7, "moment_μB": 0.0}, "moving_most_across_the_top": "the guest", "at_the_end": {"neighbours": {"N": {"count": 2, "shortest_Å": 2.41, "mean_Å": 2.44}, "Ta": {"count": 7, "shortest_Å": 2.6, "mean_Å": 2.92}}, "charge_e": -0.56, "volume_Å³": 19.8, "moment_μB": 0.0}, "jump_Å": 3.25, "neighbours_left_behind": 4, "other_atoms_that_moved_over_1_Å": [], "band": [[0.0, 0.0], [0.1, 0.32], [0.1, 0.19], [0.4, 0.94], [1.0, 2.56], [1.7, 3.33], [2.3, 3.1], [2.8, 2.82], [3.2, 2.28], [3.3, 2.35], [3.2, 1.87]], "other_bands'_tops_eV": ["3.44", "3.33 (unfinished)", "3.60 (unfinished)", "3.60 (unfinished)", "6.21 (unfinished)"], "moved_with_spin": false, "rise_in_the_cell's_pressure_from_start_to_top_GPa": 1.37}}, {"cell": 2, "solution_energy_eV": {"PBEsol": 1.91, "RPBE": 2.32}, "barrier_eV": {"PBEsol": 1.31, "RPBE": 1.29}, "top_over_the_element_eV": {"PBEsol": 3.22, "RPBE": 3.61}, "end_over_start_eV": {"PBEsol": 1.08, "RPBE": 0.9}, "log10_of_the_hop's_rate_per_s": {"100 °C": {"r²SCAN": -6.6, "PBEsol": -4.9, "RPBE": -4.5, "spread": 2.1}, "400 °C": {"r²SCAN": 2.3, "PBEsol": 3.3, "RPBE": 3.5, "spread": 1.2}}, "in_r²SCAN": {"start's_distance_from_the_void_Å": 0.5, "at_the_start": {"neighbours": {"N": {"count": 1, "shortest_Å": 2.41, "mean_Å": 2.41}, "Ta": {"count": 8, "shortest_Å": 2.6, "mean_Å": 2.96}}, "charge_e": -0.53, "volume_Å³": 19.1, "moment_μB": 0.0}, "host_atoms_displaced_over_1_Å_at_the_start": {}, "rise_in_the_cell's_pressure_on_insertion_GPa": 1.24, "estimated_change_at_a_relaxed_volume_eV": {"solution_energy": -0.03, "barrier": -0.08}, "at_the_top": {"neighbours": {"N": {"count": 3, "shortest_Å": 2.07, "mean_Å": 2.16}, "Ta": {"count": 7, "shortest_Å": 2.58, "mean_Å": 2.97}}, "charge_e": 0.0, "volume_Å³": 18.0, "moment_μB": 0.0}, "moving_most_across_the_top": "the guest", "at_the_end": {"neighbours": {"N": {"count": 3, "shortest_Å": 2.15, "mean_Å": 2.3}, "Ta": {"count": 8, "shortest_Å": 2.64, "mean_Å": 2.99}}, "charge_e": -0.4, "volume_Å³": 18.8, "moment_μB": 0.0}, "jump_Å": 3.39, "neighbours_left_behind": 6, "other_atoms_that_moved_over_1_Å": ["N 1.1"], "band": [[0.0, 0.0], [0.2, 0.17], [0.8, 0.46], [1.5, 0.92], [1.9, 1.32], [2.6, 1.48], [3.2, 1.17], [3.2, 1.3], [3.4, 1.13]], "other_bands'_tops_eV": ["1.48", "1.48", "1.50", "1.90 (unfinished)", "2.01 (unfinished)", "2.28 (unfinished)"], "moved_with_spin": false, "rise_in_the_cell's_pressure_from_start_to_top_GPa": 1.17}}, {"cell": 3, "solution_energy_eV": {"PBEsol": 1.65, "RPBE": 2.15}, "barrier_eV": {"PBEsol": 1.42, "RPBE": 0.99}, "top_over_the_element_eV": {"PBEsol": 3.07, "RPBE": 3.14}, "end_over_start_eV": {"PBEsol": 0.51, "RPBE": -0.06}, "log10_of_the_hop's_rate_per_s": {"100 °C": {"r²SCAN": -4.7, "PBEsol": -6.3, "RPBE": -0.5, "spread": 5.8}, "400 °C": {"r²SCAN": 3.4, "PBEsol": 2.5, "RPBE": 5.7, "spread": 3.2}}, "in_r²SCAN": {"start's_distance_from_the_void_Å": 1.3, "at_the_start": {"neighbours": {"N": {"count": 1, "shortest_Å": 2.29, "mean_Å": 2.29}, "Ta": {"count": 8, "shortest_Å": 2.64, "mean_Å": 2.93}}, "charge_e": -0.51, "volume_Å³": 19.6, "moment_μB": 0.0}, "host_atoms_displaced_over_1_Å_at_the_start": {"N": 1}, "rise_in_the_cell's_pressure_on_insertion_GPa": 1.65, "estimated_change_at_a_relaxed_volume_eV": {"solution_energy": -0.05, "barrier": -0.18}, "at_the_top": {"neighbours": {"N": {"count": 1, "shortest_Å": 2.47, "mean_Å": 2.47}, "Ta": {"count": 8, "shortest_Å": 2.54, "mean_Å": 3.02}}, "charge_e": -0.62, "volume_Å³": 21.2, "moment_μB": 0.0, "cell's_moment_μB": 0.4}, "moving_most_across_the_top": "the guest", "at_the_end": {"neighbours": {"N": {"count": 1, "shortest_Å": 2.14, "mean_Å": 2.14}, "Ta": {"count": 8, "shortest_Å": 2.5, "mean_Å": 2.89}}, "charge_e": -1.01, "volume_Å³": 21.6, "moment_μB": 0.0}, "jump_Å": 2.3, "neighbours_left_behind": 4, "other_atoms_that_moved_over_1_Å": ["Ta 1.3", "Ta 1.0"], "band": [[0.0, 0.0], [0.0, 0.2], [0.2, 0.03], [0.1, 0.52], [0.1, 0.34], [0.4, 0.57], [1.1, 1.28], [1.8, 0.92], [2.2, 0.72], [2.2, 0.52], [2.3, 0.34]], "other_bands'_tops_eV": ["1.83", "2.17 (unfinished)"], "moved_with_spin": false, "rise_in_the_cell's_pressure_from_start_to_top_GPa": 1.97}}, {"cell": 3, "doubts": ["Some of these results are doubtful; see the notes after them."], "solution_energy_eV": {"r²SCAN": 0.49, "PBEsol": 0.24, "RPBE": 0.4}, "barrier_eV": {"r²SCAN": 4.18, "PBEsol": 4.12, "RPBE": 4.05}, "top_over_the_element_eV": {"r²SCAN": 4.67, "PBEsol": 4.36, "RPBE": 4.46}, "end_over_start_eV": {"r²SCAN": 2.38, "PBEsol": 2.44, "RPBE": 2.36}, "log10_of_the_hop's_rate_per_s": {"100 °C": {"r²SCAN": -43.6, "PBEsol": -42.7, "RPBE": -41.8, "spread": 1.8}, "400 °C": {"r²SCAN": -18.2, "PBEsol": -17.7, "RPBE": -17.2, "spread": 1.0}}, "host_settled_in_another_run_by_eV": {"r²SCAN": 0.38}, "in_r²SCAN": {"start's_distance_from_the_void_Å": 4.7, "at_the_start": {"neighbours": {"Ta": {"count": 9, "shortest_Å": 2.66, "mean_Å": 2.92}}, "charge_e": -1.25, "volume_Å³": 21.6, "moment_μB": 0.0, "atoms_near": "N 2.15 1.27 0.67; Ta 2.46 -0.16 -0.99; Ta -0.48 -0.08 2.62; Ta -1.39 -1.54 -1.71; Ta 0.55 -2.62 0.66; Ta -0.40 1.02 -2.58; N -1.32 1.72 1.98; Ta -2.72 0.93 0.67; N -2.04 1.85 -1.21; Ta 1.53 2.48 -0.95; N 2.48 -1.79 0.36; N -2.97 -0.79 -0.47; Ta 2.37 -0.16 2.10; N -1.37 -3.11 -0.09; Ta -2.43 -2.08 1.36"}, "host_atoms_displaced_over_1_Å_at_the_start": {"N": 4, "Ta": 1}, "rise_in_the_cell's_pressure_on_insertion_GPa": 3.96, "estimated_change_at_a_relaxed_volume_eV": {"solution_energy": -0.31, "barrier": -0.02}, "at_the_top": {"neighbours": {"N": {"count": 1, "shortest_Å": 2.11, "mean_Å": 2.11}, "Ta": {"count": 7, "shortest_Å": 2.58, "mean_Å": 2.89}}, "charge_e": -0.89, "volume_Å³": 21.8, "moment_μB": 0.0, "atoms_near": "N -1.84 0.87 0.55; Ta 1.99 1.57 0.51; Ta 0.00 -0.71 -2.52; Ta -0.86 -2.57 -0.30; Ta 2.38 -1.29 0.54; Ta -0.73 2.72 0.47; N -1.84 -1.33 -1.85; N 2.35 0.20 2.05; N -2.53 -1.89 0.91; Ta -2.48 -0.21 2.14; Ta -3.34 -0.48 -0.55; Ta 0.92 2.54 -2.28; N -0.97 0.61 3.34"}, "moving_most_across_the_top": "the guest", "at_the_end": {"neighbours": {"N": {"count": 1, "shortest_Å": 2.41, "mean_Å": 2.41}, "Ta": {"count": 8, "shortest_Å": 2.64, "mean_Å": 2.91}}, "charge_e": -0.99, "volume_Å³": 22.0, "moment_μB": 0.0}, "jump_Å": 2.53, "neighbours_left_behind": 5, "other_atoms_that_moved_over_1_Å": ["Ta 2.3", "N 1.2"], "band": [[0.0, 0.0], [0.0, 0.13], [0.4, 0.76], [1.1, 2.84], [1.8, 4.38], [2.3, 3.33], [2.5, 2.6]], "other_bands'_tops_eV": ["4.53", "2.77 (to no well)"], "moved_with_spin": false, "rise_in_the_cell's_pressure_from_start_to_top_GPa": 0.16}, "notes_on_the_results": {"doubts": ["The guest was still finding lower places when its search ended, so fewer ways out of the last were tried."]}}], "run_times": ["a search for paths on the learned potential PET-MAD-S 1.6 (113 atoms): 6,053 s on 16 vCPUs (AMD EPYC).", "r²SCAN relaxations and elastic bands in our DFT code, for a guest in a void, 21 runs (113 atoms): 14 to 107 s each on one H200.", "searches for saddles and their ends with a learned potential, and not DFT, 12 runs (113 atoms): 32 to 84 s each on one shared H100.", "searches for lower electronic states, and single points in r²SCAN, PBEsol and RPBE, in our DFT code, 8 runs (112 to 113 atoms): 43 to 133 s each on one H200.", "a search for paths on the learned potential PET-MAD-S 1.6, 3 runs (113 atoms): 2,031 to 3,063 s each on 4 vCPUs (AMD EPYC).", "r²SCAN relaxation of an element's crystal in our DFT code (1 atoms): 7 s on 8 vCPUs (AMD EPYC).", "PBEsol relaxation of an element's crystal in our DFT code (1 atoms): 7 s on 8 vCPUs (AMD EPYC).", "RPBE relaxation of an element's crystal in our DFT code (1 atoms): 7 s on 8 vCPUs (AMD EPYC).", "searches for lower electronic states, and single points in r²SCAN, PBEsol and RPBE, in our DFT code, 2 runs (112 atoms): 44 s each on one H100."]}